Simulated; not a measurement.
{"formula": "C6H4F2", "space_group": "P2_1/c", "property": "band gap", "method": {"name": "HSE06, without phonons or spin–orbit coupling, but for the values that name the coupling", "program": "dft", "known_error": "In our tests on crystals of molecules or rare-gas atoms, HSE06's gap was 2 to 4.6 eV narrower than our G₀W₀'s and 3.8 narrower than one measured band gap, though 0.3 above one edge of absorption."}, "notes": ["HSE06's band edges were sought on its k-mesh, at points where the ground state's bands lie at or near their edges, and where its own levels pointed to a narrower gap. So a place that symmetry doesn't fix is usually taken from those bands, and is only rough.", "Coordinates of k are in the reciprocal axes of the conventional cell."], "values": {"band_gap_eV": 5.45, "gap_type": "indirect, but nearly direct", "valence_top_at": "near k = (0.12, 0.19, 0.3)", "conduction_bottom_at": "near k = (0.5, 0.42, 0)", "least_direct_gap_eV": 5.46, "least_direct_gap_at": "near k = (0.5, 0.42, 0)", "band_gap_with_spin_orbit_eV": 5.46}, "structure": {"cell": {"a": 7.273, "b": 5.77, "c": 12.164, "beta": 112.54}, "sites": [["C", "4e", 0.1582, 0.1676, 0.1683], ["C", "4e", 0.1708, 0.1932, 0.2849], ["C", "4e", 0.2304, 0.5314, 0.6341], ["C", "4e", 0.2552, 0.017, 0.3651], ["C", "4e", 0.316, 0.7081, 0.7157], ["C", "4e", 0.3267, 0.682, 0.831], ["H", "4e", 0.0926, 0.1954, 0.6044], ["H", "4e", 0.116, 0.1538, 0.8141], ["H", "4e", 0.2231, 0.549, 0.5439], ["H", "4e", 0.3742, 0.6358, 0.1915], ["F", "4e", 0.2661, 0.0323, 0.4779], ["F", "4e", 0.4036, 0.6508, 0.4123]], "relaxed_in": "r²SCAN+rVV10", "starting_structure": "a measured one from the Crystallography Open Database"}, "ground_state": {"method": "r²SCAN+rVV10", "program": "dft", "energy_above_hull_meV_per_atom": 263, "band_gap_eV": 4.61, "magnetic_order": "none"}, "notes_on_the_results": {"notes": ["The gap with spin–orbit coupling is HSE06's, plus the 0.01 eV that the coupling adds to the gap in r²SCAN on this structure.", "The remaining notes are on the crystal's structure and ground state.", "Its volume ends 7% smaller than in the measured structure from which it began. The calculation leaves out thermal and zero-point expansion.", "Another structure of this formula, in space group C2/c, made of separate C₆H₄F₂ molecules whose atoms are bonded differently, lies 11 meV per atom below the crystal."]}, "run_times": {"this_property": ["HSE06 single point with band energies (48 atoms, 12 k-points, bands at 8 k-points): 23 s on 16 vCPUs (AMD EPYC).", "r²SCAN single point, 2 runs (48 atoms): 5 s (24 k-points) and 22 s (80 k-points) on 16 vCPUs (Intel Xeon).", "r²SCAN single point with band energies, 3 runs (48 atoms, 24 k-points): from 8 s (bands at 65 k-points) to 13 s (bands at 27 k-points) on 16 vCPUs, summing to 31 s.", "r²SCAN+SOC single point with band energies (48 atoms, 24 k-points, with a search for the band edges over many further k-points): 28 s on 16 vCPUs (Intel Xeon).", "Together these used 29 vCPU-minutes.", "Of these, the runs added for a study of the band edges with spin–orbit coupling (methods run: r²SCAN, r²SCAN+SOC) used 23 vCPU-minutes.", "A calculation may also rest on runs that weren't added for it."]}}